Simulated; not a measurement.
{"formula": "TaMnCoRu", "space_group": "F-43m", "property": "relaxed structure and formation energy", "method": {"name": "r²SCAN", "program": "dft", "known_error": "On magnetic metals in our tests, it missed measured formation enthalpies by 0.08 eV per atom and volumes by 2% on average. Its competing phases and elements may have used any of our builds. Put on one zero, their energies agreed within 0.13 meV per atom in nine of ten, but about one magnetic run in fifty ended in another state."}, "notes": ["A learned potential took the relaxation's first steps, and DFT finished it. No distortion of lower symmetry was looked for, except any that an order of spins or orbitals brings, so the crystal may be unstable against one.", "The values with spin–orbit coupling rest on a further run, with no atom moved and the spins started along c. All the others leave it out.", "The hull is built from a list of measured and predicted phases of these elements, in the same method. Most of those were relaxed by a learned potential and then loosely by DFT, which in a few left the potential's cell as it was.", "In our tests the cohesive energies of 22 transition metals missed by 0.4 eV per atom on average, and a compound carries its elements' errors in proportion.", "The states at the Fermi level are averaged over about 0.1 eV.", "Our list of phases has no other structure of this formula, so none was compared.", "r²SCAN puts the magnetic metals Cr, Fe and Co too low in energy beside many of their compounds, so one that has been made can seem unstable, most of all where that element is among its competing phases. In our tests, the formation energies of CoSb, Co₂P, Zr₂Co, HfCo₂, FeGe, FeSi and Cr₃Si lay about 0.1 to 0.2 eV per atom above measured ones, but those of Pt's alloys with Cr or Fe (CrPt₃, FePt, FePt₃ and Fe₃Pt) lay about as far below.", "r²SCAN can give a metal moments that are too large, or that the real one lacks, and can choose the wrong order."], "structure": {"cell": {"a": 6.082}, "sites": [["Ta", "4a", 0, 0, 0], ["Mn", "4b", 0.5, 0.5, 0.5], ["Co", "4c", 0.25, 0.25, 0.25], ["Ru", "4d", 0.75, 0.75, 0.75]], "relaxed_in": "r²SCAN", "before_relaxation": {"source": "a calculated one from the Alexandria database", "space_group": "F-43m", "cell": {"a": 6.099}, "sites": [["Ta", "4a", 0, 0, 0], ["Mn", "4b", 0.5, 0.5, 0.5], ["Co", "4c", 0.25, 0.25, 0.25], ["Ru", "4d", 0.75, 0.75, 0.75]]}}, "values": {"formation_energy_eV_per_atom": -0.313, "energy_above_hull_meV_per_atom": 28, "cohesive_energy_eV_per_atom": 5.86, "band_gap_eV": 0.0, "states_at_fermi_level_per_eV_per_atom": 0.25, "unenhanced_sommerfeld_coefficient_mJ_per_K2_per_mol_of_atoms": 0.59, "density_g_per_cm3": 11.69, "volume_Å3_per_atom": 14.06, "magnetic_order": "ferromagnetic", "kind_of_order_is_decided_in_this_method": true, "net_moment_μB_per_formula_unit": 4.98, "formation_energy_with_spin_orbit_eV_per_atom": -0.318, "band_gap_with_spin_orbit_eV": 0.0, "states_at_fermi_level_with_spin_orbit_per_eV_per_atom": 0.24, "dimensions_of_bonding": 3, "is_polar": false, "nearest_neighbours_Å": {"Mn–Co": 2.63, "Ta–Co": 2.63, "Ta–Ru": 2.63}, "neighbours": {"Ta": "4 Co at 2.63 Å, 4 Ru at 2.63 Å and 6 Mn at 3.04 Å", "Mn": "4 Co at 2.63 Å, 4 Ru at 2.63 Å and 6 Ta at 3.04 Å", "Co": "4 Ta at 2.63 Å, 4 Mn at 2.63 Å and 6 Ru at 3.04 Å", "Ru": "4 Ta at 2.63 Å, 4 Mn at 2.63 Å and 6 Co at 3.04 Å"}, "lowest_mixture_of_other_formulas": [{"formula": "Ta2MnRu3", "space_group": "P4/mmm", "share_of_atoms": 0.5, "formation_energy_eV_per_atom": -0.429, "structure_is_from": "Alexandria"}, {"formula": "TaMnCo2", "space_group": "Fm-3m", "share_of_atoms": 0.333, "formation_energy_eV_per_atom": -0.286, "structure_is_from": "our own calculations"}, {"formula": "MnCo2", "space_group": "Cmmm", "share_of_atoms": 0.083, "formation_energy_eV_per_atom": -0.151, "structure_is_from": "our own calculations"}, {"formula": "Mn2Co", "space_group": "I4/mmm", "share_of_atoms": 0.083, "formation_energy_eV_per_atom": -0.227, "structure_is_from": "our own calculations"}], "energy_above_that_mixture_meV_per_atom": 28}, "notes_on_the_results": {"notes": ["The formation energy is relative to bcc Ta, antiferromagnetic δ-Mn (lower in r²SCAN than its usual form), ferromagnetic fcc Co (lower in r²SCAN than its usual form) and hcp Ru.", "Its electrons could fill whole bands, but these overlap the next by at least 1.41 eV."]}, "run_times": {"relaxation_and_ground_state": ["The learned potential PET-OMat, first guess at the structure, which DFT may not use (4 atoms): 8 s on 4 vCPUs (AMD EPYC).", "r²SCAN single point, 9 runs (spin-polarised): from 6 s (4 atoms, 6×6×6 k-mesh) to 23 s (16 atoms, 256 k-points, light settings) on 4 vCPUs (AMD EPYC), summing to 1.8 min.", "r²SCAN single point, 4 runs (spin-polarised): from 9 s (16 atoms, 256 k-points, light settings) to 25 s (16 atoms, 384 k-points) on 16 vCPUs, summing to 68 s.", "r²SCAN relaxation (4 atoms, 9×9×9 k-mesh, spin-polarised, 4 steps): 10 s on 4 vCPUs (AMD EPYC).", "r²SCAN relaxation, 4 runs (spin-polarised): from 10 s (8 atoms, 392 k-points, 6 steps) to 38 s (16 atoms, 180 k-points, 6 steps) on 16 vCPUs, summing to 87 s.", "r²SCAN single point with band energies (4 atoms, 16×16×16 k-mesh, bands at 132 k-points, spin-polarised): 22 s on 4 vCPUs (AMD EPYC).", "r²SCAN single point with density of states (4 atoms, 14×14×14 k-mesh, spin-polarised): 15 s on 4 vCPUs (AMD EPYC).", "r²SCAN+SOC single point with density of states (4 atoms, 14×14×14 k-mesh): 27 s on 16 vCPUs (AMD EPYC).", "Together these used 60 vCPU-minutes."]}}